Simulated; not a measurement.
{"formula": "AgI", "space_group": "P6_3mc", "property": "dielectric response", "method": {"name": "r²SCAN perturbation theory for the field, and r²SCAN+rVV10 finite displacements for the vibrations, at 0 K", "program": "dft", "known_error": "In our tests against measurements, in r²SCAN, electronic permittivities under 5, in transition metals' compounds, were typically 10% off (4 crystals), and static ones under 20 were 4% off (85, mostly measured at room temperature)."}, "notes": ["The indices and the reflectance, at normal incidence, hold well below the gap and above the vibrations, and the polarisability is by Clausius and Mossotti's relation. A single permittivity is a mean over directions, and the single index and the reflectance follow from the mean electronic permittivity. The principal indices are listed lowest first, and the birefringence is their spread.", "Tensors have x along a and y in the plane of a and b, and a Born tensor is that of the atom at its site's listed position, with a row for each direction of the field.", "The listed frequencies are harmonic, at Γ and transverse, with each degenerate set given once. Stability away from Γ wasn't calculated.", "The static permittivity is for a cell that keeps its shape, so it leaves out any part from a piezoelectric strain.", "The values leave out spin–orbit coupling.", "The remaining notes are on the crystal's structure and ground state.", "A real form can lie above another if it is made at high pressure or temperature. DFT can also misrank two forms, as r²SCAN puts rutile above anatase, and hcp Co above bcc.", "r²SCAN+rVV10 puts Cu's and Ag's filled d levels too high, so such a compound's gap is typically 1 to 2 eV too narrow, and can close.", "With spin–orbit coupling a gap in r²SCAN+rVV10 is usually too narrow, so it needn't be nearer the real one than the gap without."], "caution": "Some of these results are doubtful; see the notes after them.", "values": {"static_permittivity": 6.22, "electronic_permittivity": 4.67, "ionic_permittivity": 1.55, "refractive_index": 2.16, "principal_refractive_indices": [2.155, 2.155, 2.172], "birefringence": 0.016, "reflectance_below_the_gap": 0.135, "electronic_polarisability_Å3_per_formula_unit": 9.09, "static_permittivity_tensor": [[6.17, 0, 0], [0, 6.17, 0], [0, 0, 6.33]], "electronic_permittivity_tensor": [[4.65, 0, 0], [0, 4.65, 0], [0, 0, 4.72]], "born_charges_e": [{"site": "Ag", "mean": 1.18, "tensor": [[1.17, 0, 0], [0, 1.17, 0], [0, 0, 1.21]]}, {"site": "I", "mean": -1.18, "tensor": [[-1.17, 0, 0], [0, -1.17, 0], [0, 0, -1.21]]}], "infrared_active_frequencies_cm-1": [104, 105], "permittivity_that_each_adds": [1.01, 0.54], "other_optical_frequencies_cm-1": [14, 75, 111, 123], "highest_polar_longitudinal_frequency_cm-1": 121}, "measured": ["Measured: electronic permittivity 4.2 (β (wurtzite)).", "Measured on AgI (P63mc): highest zone-centre phonon 112 cm⁻¹ (nanostructure, Raman scattering).", "Measured: refractive index 2.21 (iodargyrite, at 589 nm).", "Measured: refractive index 2.22 (wurtzite).", "Measured: size of the birefringence 0.01 (iodyrite, single crystal, at 589 nm).", "Measured: static permittivity 7 (β, wurtzite).", "Measured: zone-centre LO phonon 124 cm⁻¹ (β, single crystal, 80 K, A1, Raman).", "Measured: zone-centre LO phonon 124 cm⁻¹ (β, wurtzite, single crystal, A1)."], "structure": {"cell": {"a": 4.605, "c": 7.539}, "sites": [["Ag", "2b", "1/3", "2/3", 0], ["I", "2b", "1/3", "2/3", 0.3742]], "relaxed_in": "r²SCAN+rVV10", "starting_structure": "a measured one from the Crystallography Open Database"}, "ground_state": {"method": "r²SCAN+rVV10", "program": "dft", "energy_above_hull_meV_per_atom": 22, "magnetic_order": "none"}, "notes_on_the_results": {"notes": ["Of the 1.55 that the ions add to the mean permittivity, 1.01 comes from the vibration at 104 cm⁻¹ (kinetic energy 54% Ag and 46% I) and 0.54 from that at 105 cm⁻¹ (54% Ag and 46% I). The polar vibrations' mean frequency, weighted by what each adds and taken over inverse squares, is 105 cm⁻¹.", "The lowest optical vibration's kinetic energy is 54% Ag and 46% I, and the highest one's 76% I and 24% Ag.", "The lowest frequency is too near zero to tell whether the crystal would distort, since for such a vibration a real one under 20 cm⁻¹ can't be told from an imaginary one.", "The remaining notes are on the crystal's structure and ground state.", "The crystal lies 22 meV per atom above another structure of this formula, one from the Materials Project in space group P6_3mc too but with its atoms arranged differently."]}, "run_times": {"this_property": ["r²SCAN+rVV10 finite-difference Γ-point phonons with their ground state (4 atoms, 144 k-points): 12 s on 16 vCPUs (AMD EPYC).", "r²SCAN DFPT permittivity and Born charges with their ground state (4 atoms, 144 k-points, further k-points of its own for the field's response): 39 s on 4 vCPUs (AMD EPYC).", "Together these used 5.8 vCPU-minutes."]}}